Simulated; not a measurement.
{"formula": "As2Se2S", "space_group": "C2/m", "property": "relaxed structure and formation energy", "method": {"name": "r²SCAN+rVV10", "program": "dft", "known_error": "On crystals of molecules or chains in our tests, it missed measured formation enthalpies by 0.07 eV per atom and volumes by 3% on average. Its competing phases and elements may have used any of our builds. Put on one zero, their energies agreed within 0.13 meV per atom in nine of ten, but about one magnetic run in fifty ended in another state."}, "notes": ["The hull is built from a list of measured and predicted phases of these elements, in the same method. Most of those were relaxed by a learned potential and then loosely by DFT, which in a few left the potential's cell as it was.", "A label such as As1 counts that element's sites, in the structure's order.", "The formation energy is relative to grey As, trigonal Se and orthorhombic S₈."], "caution": "Some of these results are doubtful; see the notes after them.", "values": {"formation_energy_eV_per_atom": -0.114, "energy_above_hull_meV_per_atom": 39, "cohesive_energy_eV_per_atom": 3.03, "band_gap_eV": 0.85, "gap_is_direct": true, "least_direct_gap_eV": 0.85, "density_g_per_cm3": 4.75, "volume_Å3_per_atom": 23.75, "magnetic_order": "none", "dimensions_of_bonding": 1, "is_polar": false, "nearest_neighbours_Å": {"As–S": 2.31, "As–Se": 2.44}, "neighbours": {"As1": "3 Se (1 at 2.44 and 2 at 2.49 Å) [AsSe₃ trigonal pyramid]", "As2": "3 S (1 at 2.31 and 2 at 2.68 Å) and 2 Se at 2.65 Å [AsS₃Se₂ square pyramid]", "Se1": "3 As (1 at 2.44 and 2 at 2.65 Å)", "Se2": "2 As at 2.49 Å (95° apart)", "S": "3 As (1 at 2.31 and 2 at 2.68 Å)"}, "lowest_mixture_of_other_formulas": [{"formula": "As2Se3", "space_group": "P2_1/c", "share_of_atoms": 0.5, "formation_energy_eV_per_atom": -0.137, "structure_is_from": "the Materials Project"}, {"formula": "As2SeS2", "space_group": "P2_1/c", "share_of_atoms": 0.5, "formation_energy_eV_per_atom": -0.17, "structure_is_from": "our own calculations"}], "energy_above_that_mixture_meV_per_atom": 39}, "measured": ["Measured on As40S20Se40 (amorphous): optical gap 1.94 eV.", "Measured on As2SSe2 (amorphous): optical gap 1.62 eV (298 K, glass; edge at 15% transmission, 0.178 cm thick (absorption about 8 cm-1), optical transmission)."], "structure": {"cell": {"a": 20.328, "b": 3.684, "c": 6.697, "beta": 108.7}, "sites": [["As", "4i", 0.1452, 0, 0.3189], ["As", "4i", 0.3272, 0, 0.1258], ["Se", "4i", 0.0879, 0, 0.9375], ["Se", "4i", 0.4243, 0, 0.597], ["S", "4i", 0.2545, 0, 0.7811]], "relaxed_in": "r²SCAN+rVV10", "before_relaxation": {"source": "a calculated one from the Alexandria database", "space_group": "C2/m", "cell": {"a": 21.605, "b": 3.731, "c": 6.787, "beta": 103}, "sites": [["As", "4i", 0.1565, 0, 0.3487], ["As", "4i", 0.3211, 0, 0.1066], ["Se", "4i", 0.1011, 0, 0.9877], ["Se", "4i", 0.4069, 0, 0.539], ["S", "4i", 0.2531, 0, 0.7805]]}}, "notes_on_the_results": {"notes": ["DFT reaches this structure both by itself and after a learned potential has taken the relaxation's first steps. No distortion of lower symmetry was looked for, except any that an order of spins or orbitals brings, so the crystal may be unstable against one.", "The crystal's relaxation moved far from the starting structure.", "Through its 3 Se, As1 shares corners with 4 As (As–Se–As 93 to 95°). Through its 2 Se and 3 S, As2 shares edges with 4 As, and corners with 2 As (As–Se–As 93°).", "The strongest bonds, judged by their lengths, form chains, and the shortest contact between those is As–Se at 3.14 Å.", "Another structure of this formula, one from our own calculations in space group P1, whose strongest bonds, judged by their lengths, form layers, lies 38 meV per atom below the crystal. That structure has a formation energy of −0.152 eV per atom and 25.2 Å³ per atom, and is listed with 20 atoms in its primitive cell. On its own mesh of k-points, that structure's gap is 1.7 eV in r²SCAN+rVV10.", "No moments survive from a start with parallel spins.", "The band gap is direct, at Γ.", "At its size, the gap in r²SCAN+rVV10 is typically 20 to 40% too narrow, by our tests, and can be under half the real one."]}, "run_times": {"relaxation_and_ground_state": ["The learned potential PET-MAD, first guess at the structure, which DFT may not use (10 atoms): 17 s on 4 vCPUs (AMD EPYC).", "r²SCAN+rVV10 single point, 2 runs (10 atoms, spin-polarised): 14 s (40 k-points) and 15 s (36 k-points) on 4 vCPUs (AMD EPYC).", "r²SCAN+rVV10 relaxation, 4 runs (10 atoms): from 8 s (160 k-points, 2 steps) to 18 s (64 k-points, 14 steps) on 16 vCPUs (AMD EPYC), summing to 48 s.", "r²SCAN+rVV10 relaxation (10 atoms, 36 k-points, 8 steps): 21 s on 4 vCPUs (AMD EPYC).", "r²SCAN+rVV10 single point with band energies, 3 runs (10 atoms, 135 k-points): from 6 s (bands at 15 k-points) to 10 s (bands at 138 k-points) on 16 vCPUs (AMD EPYC), summing to 23 s.", "Together these used 23 vCPU-minutes."]}}